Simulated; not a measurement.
{"material": "amorphous SiO₂/largely crystalline HfO₂ with an oxide layer of 75% Nb and 25% Lu", "family": "dipole layers between amorphous silica and largely crystalline hafnia", "design": {"dopant": "Lu", "codopant": "Nb", "share": 75}, "added_cations_1e14_per_cm2": {"Lu": 1.81, "Nb": 5.44}, "method": "Learned potentials made this structure. NEP89 quenched the two films, and PET-MAD relaxed them, and then, with every mass set to 25 u, melted the middle of the stack at 5000 K, held it at 3200 K for 4.5 ps, cooled it to 1400 K in 9 ps and then to 100 K, and relaxed it. r²SCAN at 500 eV (PAW, Γ point, dipole correction) then relaxed it for up to 12 steps, towards 0.12 eV/Å. Atoms tagged 0 stayed where the potentials put them, and those tagged 2 moved as one body. The undoped stacks' and crystalline oxides' values were calculated beforehand in the DFT code, with the same PAW files. A threshold shift is the vacuum step of a blank, which is the same stack with a layer of HfO₂, less this stack's.", "check_against_measurements": "This method missed its check: for six elements, differences between mean shifts were 0.32 V off, where 0.25 was allowed and predicting no change gives 0.44. That supports a large change's direction, and not its size. The other quantities are unchecked. No measured shift was compared for Lu. No measured shift was compared for Nb.", "limits": "There is no silicon channel, gate metal or fixed charge, and the layer was put at the interface by hand. The potentials have no explicit long-range electrostatics. PET-MAD's energies favour large dipoles more than r²SCAN's do, so it probably exaggerates differences between layers. The slab's free faces can set its gap. The melt's height is fixed by an assumed volume for each oxide, which the added thickness mostly repeats.", "note": "This is one small glass. Its step scatters from glass to glass by 0.6 to 1.2 V, depending on the layer, so only the mean of many is a prediction. A state's shares are as the DFT code divides it among the atoms, and another division would give other shares.", "zero_of_the_shifts": "The blank only adds HfO₂ to HfO₂, which should shift nothing, yet its vacuum step lies 0.26 ± 0.05 V from that of the stack with no layer, for an unknown cause. So the zero of these shifts is unsure by about that much, and those from the blank were mostly more negative than the measured ones. This layer's mean shift is negative from the blank and positive from the stack with no layer, so the calculation doesn't show which way it moves a threshold.", "threshold_shift_of_all_cells_V": {"mean": -0.07, "standard_error": 0.066, "cells": 128, "mean_from_the_stack_with_no_layer": 0.194}, "r2SCAN": {"vacuum_step_hafnia_less_silica_eV": -1.868, "slab_gap_eV": 3.343, "highest_filled_state_shares": {"O": 0.92, "Si": 0.03, "Hf": 0.0, "Nb": 0.0, "Lu": 0.05}, "lowest_empty_state_shares": {"O": 0.31, "Si": 0.0, "Hf": 0.03, "Nb": 0.65, "Lu": 0.01}, "threshold_shift_V": 1.072, "largest_force_left_eV_per_angstrom": 0.088, "dopants": {"Lu": {"effective_coordination_number": 5.3, "oxygen_bond_angstrom": 2.214, "share_of_its_oxygens_on_Si": 0.27, "share_of_its_oxygens_on_Hf": 0.36}, "Nb": {"effective_coordination_number": 4.63, "oxygen_bond_angstrom": 1.916, "share_of_its_oxygens_on_Si": 0.25, "share_of_its_oxygens_on_Hf": 0.42}}, "Si_O_Si_bridges": 44, "oxygens_on_one_Si": 8, "O_O_bonds": 0}, "structure_from_the_learned_potentials": {"cell_angstrom": [10.5, 10.5, 30.0], "elements": "O Si O O Si O O O Si O O O Si Si O O Si O O Si Si Si O O O O O O O Si Si O O Si O Si Si O Si O O O O O O O Si O O Si O Si O Si O Si O O O Si O O O Si O O Si Si O O O O O O Hf O O Hf O Hf O Hf O O Hf O O O O O O Hf O O Hf Hf O O Hf O Hf O O O O O O Hf Hf Hf O Hf O Hf Hf O Hf O O O O Hf O O O Hf Hf O O Hf O O O Hf O O Hf O O O Hf O O O Nb O Nb Lu Nb O O Nb O O O O O Nb O O Nb O O Lu O O O O O O", "tags": "11101001111001111000000001101101110011010000100011111010011010010000101122212222121121212211212111112211211111222112112211221221122212111222122111111111111111111111111111", "positions_angstrom": [[1.501, 9.664, 12.096], [10.144, 7.811, 14.316], [6.026, 6.2, 9.25], [5.727, 4.44, 7.555], [5.122, 9.732, 12.966], [9.86, 3.636, 6.156], [4.069, 10.345, 7.894], [7.459, 8.008, 10.698], [2.359, 0.104, 13.147], [6.806, 3.77, 9.859], [5.85, 8.304, 12.856], [3.89, 1.062, 5.552], [5.192, 7.603, 6.34], [7.523, 1.259, 13.093], [0.912, 4.833, 10.327], [3.118, 5.951, 9.459], [1.506, 6.166, 9.602], [2.062, 2.992, 5.904], [9.553, 6.292, 6.314], [6.739, 4.906, 8.713], [4.602, 10.347, 6.349], [10.162, 10.208, 6.781], [0.714, 2.523, 8.092], [4.682, 3.587, 5.467], [3.867, 2.398, 7.81], [6.555, 6.047, 12.287], [1.389, 0.786, 14.243], [0.279, 1.008, 5.984], [8.763, 2.052, 9.249], [8.5, 8.649, 9.645], [3.622, 2.554, 6.19], [1.142, 7.474, 10.538], [3.043, 1.396, 12.362], [6.153, 7.383, 11.49], [6.201, 0.14, 6.516], [4.479, 6.776, 9.183], [0.399, 8.624, 11.455], [0.441, 2.157, 10.572], [4.22, 1.172, 8.836], [2.907, 0.847, 9.804], [7.399, 4.626, 5.579], [4.439, 8.884, 5.642], [8.222, 4.952, 8.026], [5.248, 6.187, 5.545], [5.115, 1.634, 10.107], [1.017, 6.368, 8.021], [5.783, 4.693, 5.963], [9.318, 7.638, 8.649], [10.096, 7.974, 12.707], [0.149, 3.675, 11.195], [4.671, 10.101, 11.464], [3.9, 0.95, 11.076], [3.493, 9.134, 16.671], [8.778, 4.847, 6.48], [9.024, 0.781, 13.493], [7.301, 9.563, 7.019], [8.658, 9.953, 6.24], [0.42, 3.902, 12.812], [7.163, 2.198, 17.027], [10.303, 7.266, 7.405], [7.48, 1.769, 11.558], [10.142, 0.188, 8.336], [4.367, 7.405, 7.71], [7.986, 2.841, 10.448], [7.586, 9.566, 8.622], [0.325, 8.695, 6.751], [10.347, 1.604, 9.103], [0.586, 2.57, 6.476], [9.048, 3.882, 11.104], [6.732, 8.081, 6.617], [9.709, 9.313, 10.558], [4.76, 7.589, 10.592], [8.733, 9.387, 22.518], [5.234, 6.664, 22.717], [1.734, 8.138, 24.103], [1.788, 7.518, 18.711], [3.476, 1.742, 24.527], [10.48, 0.302, 22.997], [5.227, 4.135, 22.521], [10.48, 5.551, 23.004], [8.67, 5.32, 18.878], [5.236, 8.137, 24.108], [3.499, 5.245, 20.901], [1.592, 2.211, 19.076], [6.982, 0.3, 23.004], [0.415, 5.059, 16.955], [6.979, 1.74, 24.532], [10.412, 2.651, 20.799], [10.484, 9.433, 24.47], [1.732, 6.664, 22.715], [8.857, 2.248, 18.908], [8.78, 3.806, 20.4], [1.73, 1.414, 22.711], [6.532, 9.641, 16.703], [8.728, 2.887, 24.108], [1.662, 8.918, 20.397], [3.465, 7.955, 20.598], [7.045, 7.935, 20.32], [6.946, 1.332, 18.932], [5.246, 2.406, 18.934], [1.728, 2.886, 24.104], [6.987, 9.434, 24.48], [0.339, 0.567, 16.984], [7.272, 7.294, 17.35], [3.483, 6.994, 24.527], [8.562, 10.015, 18.611], [3.517, 0.021, 20.845], [5.263, 3.79, 20.457], [10.489, 1.107, 19.058], [3.488, 6.37, 19.198], [10.48, 1.739, 24.528], [3.481, 5.551, 23.002], [8.732, 6.664, 22.716], [3.512, 1.365, 19.1], [1.64, 3.684, 20.532], [8.73, 1.417, 22.715], [0.087, 6.193, 18.725], [10.283, 7.887, 20.23], [3.486, 9.436, 24.479], [10.485, 6.991, 24.531], [8.703, 10.308, 15.804], [8.688, 9.12, 20.46], [5.239, 9.384, 22.522], [5.232, 1.413, 22.718], [5.25, 5.162, 18.975], [8.734, 8.137, 24.105], [6.981, 5.549, 23.005], [0.035, 5.214, 20.712], [1.803, 10.184, 18.883], [3.481, 0.3, 23.001], [6.971, 4.182, 24.482], [1.738, 9.385, 22.518], [5.38, 7.363, 15.353], [5.228, 2.888, 24.107], [6.986, 10.496, 20.791], [10.422, 10.426, 20.772], [5.163, 9.199, 20.369], [8.722, 4.136, 22.524], [6.985, 6.99, 24.533], [1.728, 4.135, 22.521], [6.871, 6.327, 19.107], [10.473, 4.182, 24.478], [3.476, 4.185, 24.479], [1.87, 4.938, 18.934], [5.167, 8.396, 16.803], [5.156, 10.455, 18.832], [0.143, 4.515, 14.611], [6.948, 6.331, 14.347], [8.386, 8.799, 16.845], [9.951, 7.886, 17.514], [6.351, 4.667, 15.685], [10.187, 0.812, 15.125], [6.996, 5.222, 20.893], [3.682, 9.821, 13.776], [7.042, 2.705, 20.537], [8.626, 7.737, 14.967], [3.417, 5.848, 17.11], [2.352, 4.356, 16.944], [9.779, 2.655, 15.391], [3.484, 2.702, 20.65], [7.57, 3.352, 15.638], [3.227, 2.825, 17.416], [0.427, 6.368, 14.472], [1.428, 9.059, 17.013], [6.288, 0.254, 13.438], [5.073, 7.696, 18.698], [8.74, 4.862, 14.845], [7.146, 2.542, 14.033], [0.45, 8.994, 15.061], [1.883, 3.948, 15.138]]}, "structure_after_r2SCAN": {"cell_angstrom": [10.5, 10.5, 30.0], "elements": "O Si O O Si O O O Si O O O Si Si O O Si O O Si Si Si O O O O O O O Si Si O O Si O Si Si O Si O O O O O O O Si O O Si O Si O Si O Si O O O Si O O O Si O O Si Si O O O O O O Hf O O Hf O Hf O Hf O O Hf O O O O O O Hf O O Hf Hf O O Hf O Hf O O O O O O Hf Hf Hf O Hf O Hf Hf O Hf O O O O Hf O O O Hf Hf O O Hf O O O Hf O O Hf O O O Hf O O O Nb O Nb Lu Nb O O Nb O O O O O Nb O O Nb O O Lu O O O O O O", "tags": "11101001111001111000000001101101110011010000100011111010011010010000101122212222121121212211212111112211211111222112112211221221122212111222122111111111111111111111111111", "positions_angstrom": [[1.536, 9.604, 12.055], [10.13, 7.641, 14.141], [6.034, 6.207, 9.247], [5.727, 4.44, 7.555], [5.166, 9.64, 12.9], [9.86, 3.636, 6.156], [4.069, 10.345, 7.894], [7.472, 7.99, 10.682], [2.414, 0.008, 13.115], [6.785, 3.747, 9.836], [5.877, 8.204, 12.825], [3.89, 1.062, 5.552], [5.192, 7.603, 6.34], [7.576, 1.143, 12.961], [0.912, 4.83, 10.322], [3.14, 5.911, 9.439], [1.53, 6.141, 9.575], [2.062, 2.992, 5.904], [9.553, 6.292, 6.314], [6.739, 4.906, 8.713], [4.602, 10.347, 6.349], [10.162, 10.208, 6.781], [0.714, 2.523, 8.092], [4.682, 3.587, 5.467], [3.867, 2.398, 7.81], [6.548, 5.946, 12.176], [1.434, 0.64, 14.228], [0.279, 1.008, 5.984], [8.769, 2.077, 9.169], [8.508, 8.65, 9.636], [3.622, 2.554, 6.19], [1.211, 7.49, 10.449], [3.103, 1.32, 12.374], [6.172, 7.321, 11.437], [6.201, 0.14, 6.516], [4.479, 6.776, 9.183], [0.437, 8.592, 11.372], [0.425, 2.137, 10.569], [4.22, 1.172, 8.836], [2.913, 0.822, 9.809], [7.399, 4.626, 5.579], [4.439, 8.884, 5.642], [8.222, 4.952, 8.026], [5.248, 6.187, 5.545], [5.119, 1.619, 10.108], [1.017, 6.368, 8.021], [5.783, 4.693, 5.963], [9.318, 7.638, 8.649], [10.132, 7.821, 12.551], [0.134, 3.664, 11.163], [4.704, 10.032, 11.408], [3.93, 0.894, 11.062], [3.458, 8.908, 16.531], [8.778, 4.847, 6.48], [9.066, 0.636, 13.366], [7.301, 9.563, 7.019], [8.658, 9.953, 6.24], [0.375, 3.83, 12.776], [7.12, 1.943, 16.844], [10.303, 7.266, 7.405], [7.54, 1.677, 11.441], [10.142, 0.188, 8.336], [4.367, 7.405, 7.71], [7.988, 2.826, 10.382], [7.586, 9.566, 8.622], [0.325, 8.695, 6.751], [10.347, 1.604, 9.103], [0.586, 2.57, 6.476], [9.034, 3.877, 11.043], [6.732, 8.081, 6.617], [9.726, 9.318, 10.537], [4.754, 7.572, 10.591], [8.705, 8.956, 22.282], [5.205, 6.233, 22.482], [1.706, 7.708, 23.867], [1.769, 7.169, 18.476], [3.447, 1.312, 24.291], [10.452, -0.129, 22.761], [5.198, 3.704, 22.285], [10.452, 5.12, 22.768], [8.644, 4.968, 18.607], [5.207, 7.707, 23.872], [3.454, 4.832, 20.66], [1.574, 1.886, 18.813], [6.953, -0.131, 22.768], [0.408, 4.737, 16.703], [6.951, 1.309, 24.296], [10.397, 2.272, 20.566], [10.455, 9.003, 24.234], [1.703, 6.233, 22.48], [8.847, 1.921, 18.676], [8.752, 3.443, 20.155], [1.702, 0.984, 22.475], [6.546, 9.38, 16.425], [8.699, 2.456, 23.872], [1.644, 8.532, 20.176], [3.431, 7.553, 20.386], [7.034, 7.536, 20.077], [6.952, 0.97, 18.675], [5.228, 1.986, 18.733], [1.7, 2.455, 23.869], [6.958, 9.003, 24.245], [0.327, 0.301, 16.851], [7.242, 7.049, 17.15], [3.455, 6.563, 24.291], [8.538, 9.697, 18.408], [3.509, -0.383, 20.605], [5.248, 3.389, 20.216], [10.47, 0.776, 18.893], [3.46, 5.989, 18.972], [10.452, 1.308, 24.292], [3.453, 5.12, 22.766], [8.704, 6.234, 22.48], [3.479, 0.986, 18.845], [1.629, 3.317, 20.285], [8.702, 0.986, 22.479], [0.05, 5.87, 18.493], [10.246, 7.507, 19.981], [3.457, 9.005, 24.243], [10.456, 6.561, 24.296], [8.694, 10.133, 15.658], [8.651, 8.746, 20.225], [5.21, 8.954, 22.286], [5.203, 0.982, 22.482], [5.23, 4.783, 18.755], [8.706, 7.707, 23.869], [6.952, 5.119, 22.77], [-0.002, 4.837, 20.477], [1.765, 9.845, 18.706], [3.452, -0.13, 22.765], [6.943, 3.751, 24.246], [1.709, 8.954, 22.282], [5.263, 7.107, 15.249], [5.199, 2.457, 23.871], [6.949, 10.091, 20.573], [10.388, 10.033, 20.572], [5.142, 8.809, 20.136], [8.694, 3.706, 22.288], [6.957, 6.559, 24.297], [1.7, 3.704, 22.286], [6.847, 5.961, 18.84], [10.445, 3.751, 24.242], [3.448, 3.754, 24.243], [1.822, 4.589, 18.698], [5.139, 8.187, 16.666], [5.148, 10.022, 18.562], [0.124, 4.379, 14.604], [6.895, 6.13, 14.247], [8.377, 8.551, 16.591], [9.927, 7.562, 17.28], [6.313, 4.448, 15.586], [10.186, 0.648, 15.008], [6.984, 4.826, 20.642], [3.737, 9.717, 13.726], [7.032, 2.313, 20.299], [8.592, 7.565, 14.748], [3.411, 5.452, 16.905], [2.377, 3.954, 16.743], [9.75, 2.473, 15.315], [3.452, 2.304, 20.403], [7.568, 3.168, 15.528], [3.268, 2.415, 17.17], [0.413, 6.23, 14.399], [1.39, 8.774, 16.83], [6.352, 0.151, 13.334], [5.029, 7.322, 18.485], [8.714, 4.723, 14.799], [7.201, 2.441, 13.878], [0.396, 8.84, 14.898], [1.902, 3.679, 14.946]]}, "run_times": ["melt and quench of 2 cells with the learned potential PET-MAD, 64 runs (170 atoms): 2,197 to 5,024 s each on 4 vCPUs (AMD EPYC, Intel Xeon).", "r²SCAN relaxation, 128 runs (170 atoms): 110 to 1,292 s each on 16 vCPUs (AMD EPYC, Intel Xeon).", "HSE06 single point, 4 runs (170 atoms): 473 to 808 s each on 16 vCPUs (AMD EPYC, Intel Xeon)."]}